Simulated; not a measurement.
{"formula": "Na3SbS4", "space_group": "P-42_1c", "property": "the electronic and static permittivities, Born charges and optical vibrations at Γ", "method": {"name": "the dielectric response, starting from the crystal as relaxed in r²SCAN+D3", "program": "our DFT code", "run_in": "r²SCAN+D3", "as_run": ["Our DFT code calculated the response to a field and the vibrations at Γ by perturbation theory in r²SCAN+D3, for the relaxed crystal."], "by_quantity": ["birefringence: r²SCAN+D3, of the electrons alone, at long wavelengths; in size", "refractive index: r²SCAN+D3, of the electrons alone, at long wavelengths"], "in_general": "Perturbation theory gives the electronic permittivity and, except in most magnets, the Born charges. Where it can't take the ground state's functional, another stands in. Harmonic vibrations give the ions' part. Against measurements, r²SCAN's electronic permittivity was typically 5% off (HSE06's 2%), at worst 31% high or 66% low, and the top frequency 3%. Across 120 crystals, r²SCAN's static permittivity was typically 4% off below 20, and 21% above. Our DFT code gives the electrons' response and force constants. A repeat uses VASP. Our own scripts take slopes where runs give only forces or Berry phases, impose symmetry and sum rules, find the modes, and apply Gonze and Lee's formulas."}, "notes": ["Our DFT code calculated the response to a field and the vibrations at Γ by perturbation theory in r²SCAN+D3, for the relaxed crystal."], "values": {"electronic_permittivity": 4.42, "static_permittivity": 11.0, "refractive_index": 2.103, "birefringence": 0.016, "lowest_optical_vibration_at_Γ_in_cm⁻¹": 32, "highest_vibration_at_Γ_without_the_longitudinal_shift_in_cm⁻¹": 396, "highest_vibration_at_Γ_with_the_longitudinal_shift_in_cm⁻¹": 406}, "structure": {"cell": {"a": 7.046, "c": 7.233}, "sites": [["Na", "2a", 0, 0, 0], ["Na", "4d", 0, 0.5, 0.0689], ["Sb", "2b", 0, 0, 0.5], ["S", "8e", 0.1729, 0.2117, 0.3164]], "relaxed_in": "r²SCAN+D3", "starting_structure": "a measured one from the Crystallography Open Database"}, "notes_on_the_results": {"notes": ["Electronic permittivity ε∞, with the ions held: 4.44 in the plane of a and b and 4.38 along c, with a mean of 4.42. Well below the gap and above the vibrations, the mean gives a refractive index of 2.103, and the birefringence is 0.016, with the lower index for a field along c.", "Born charges in e, as means over directions: Na1 +1.25, Na2 +1.18, Sb +3.12, S −1.68 (principal values −2.16, −1.47 and −1.42).", "Static permittivity, with the ions free and the cell held: 11.5 in the plane of a and b and 10.1 along c, with a mean of 11.0. Of the 6.58 that the ions add to the mean, 2.38 comes from the vibration at 69 cm⁻¹ (kinetic energy 82% Na and 11% Sb), 1.39 from that at 205 cm⁻¹ (52% S and 43% Na) and 0.78 from that at 169 cm⁻¹ (74% S, 14% Sb and 12% Na). The polar vibrations' mean frequency, weighted by what each adds and taken over inverse squares, is 95 cm⁻¹.", "Optical vibrations at Γ, without the longitudinal shift, run from 32 to 396 cm⁻¹, and number 45. The lowest one's kinetic energy is 59% Na and 38% S, and the highest one's 72% S and 26% Sb. With the field that a long polar wave brings, the highest frequency in any direction is 406 cm⁻¹."]}, "run_times": {"this_calculation": ["Our DFT code, r²SCAN+D3 DFPT Γ-point phonons, permittivity and Born charges with their ground state (16 atoms, 48 k-points, further k-points of its own for the field's response): 96 s on 16 vCPUs (Intel Xeon)."]}}